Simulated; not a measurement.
{"formula": "SrBi2SnS6", "space_group": "R3", "property": "spin–orbit splittings at the band edges", "method": {"name": "r²SCAN with spin–orbit coupling", "program": "dft", "known_error": "In our tests on 11 semiconductors with no atom heavier than tellurium, r²SCAN's split-off energies were typically 5% under the measured ones (in Carrier and Wei, arXiv:cond-mat/0403409), while its gaps are usually too narrow, and its spin splittings have had only one test against measurement (Sakano et al., arXiv:1205.3005)."}, "notes": ["The bands, and so the gap, were made self-consistent with spin–orbit coupling, with no atom moved.", "Coordinates of k are in the reciprocal axes of the conventional cell.", "The remaining notes are on the crystal's structure and ground state.", "Without spin–orbit coupling, the gap in r²SCAN+rVV10 of a compound of Pb, Bi or Po can be far wider than the real one, as it is in PbTe and Bi₂Te₃.", "With spin–orbit coupling a gap in r²SCAN+rVV10 is usually too narrow, so it needn't be nearer the real one than the gap without."], "values": {"r²SCAN_gap_without_the_coupling_eV": 1.35, "r²SCAN_gap_with_the_coupling_eV": 1.05, "valence_top_at": "near k = (0, 0.03, 0.01)", "conduction_bottom_at": "near k = (0.06, 0.15, 0.32)", "valence_spin_splitting_meV": 17, "valence_spin_splitting_coefficient_α_eV_Å": 0.3, "conduction_spin_splitting_meV": 640}, "structure": {"cell": {"a": 7.027, "c": 18.532}, "sites": [["Sr", "3a", 0, 0, 0], ["Bi", "3a", 0, 0, 0.2047], ["Bi", "3a", 0, 0, 0.7132], ["Sn", "3a", 0, 0, 0.5136], ["S", "9b", 0.0382, 0.3371, 0.1102], ["S", "9b", 0.0629, 0.6836, 0.272]], "relaxed_in": "r²SCAN+rVV10", "starting_structure": "a calculated one from the Alexandria database"}, "ground_state": {"method": "r²SCAN+rVV10", "program": "dft", "energy_above_hull_meV_per_atom": 90, "magnetic_order": "none"}, "notes_on_the_results": {"notes": ["Without the coupling, neither edge is a threefold level that lies clear of the other bands, so no split-off energy is given.", "Spins at the valence edge: the band's two branches lie 17 meV apart. The edge lies 0.029 Å⁻¹ from Γ, where time reversal makes them meet, and 4.5 meV higher than the band there. Near Γ they part by 2αk, with a linear coefficient α of 0.30 eV Å across [0 0 1] and next to nothing along it. The spins circle round the point at right angles to k, in Rashba's pattern. Their component along any one axis makes up at most 50% of their squared length, with each direction of k weighted by its splitting squared. Rashba's pattern makes up 94% of the spins' squared length, with the same weights.", "Spins at the conduction edge: the next level's spin isn't opposed to the edge's. The edge and the nearest level with an opposed spin lie 636 meV apart. The edge is a valley away from the k-points at which time reversal makes them meet, so it has no linear coefficient. Of such points the band comes nearest to the edge at the zone-boundary point k = (0, 0.5, 1), 134 meV higher, near which its branches part by 2αk, with α of 0.98 eV Å roughly along [1 0 0], 0.66 roughly along [1 2 0], and 0.12 at right angles to both."]}, "run_times": {"this_property": ["r²SCAN single point, 2 runs (10 atoms): 9 s (50 k-points) and 17 s (162 k-points) on 4 vCPUs (AMD EPYC).", "r²SCAN single point with band energies, 3 runs (10 atoms, 50 k-points): from 12 s (bands at 15 k-points) to 20 s (bands at 41 k-points) on 4 vCPUs (AMD EPYC), summing to 50 s.", "r²SCAN+SOC single point with band energies (10 atoms, 50 k-points, with a search for the band edges over many further k-points): 35 s on 16 vCPUs (AMD EPYC).", "Together these used 14 vCPU-minutes."]}}